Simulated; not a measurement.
{"series": "In adatoms at steps of Mg", "what_changes": "the step", "about": "These values are gathered from the members' own records, and the series may have further members that aren't given here. A pair of members is compared in the methods that have both. The methods disagree on it if two put it in opposite orders, each by more than any stated margin, and it's otherwise too close to tell if one is within that margin. Signs are counted likewise. A percentage is null where the mean size is within the margin. Agreement between methods doesn't show that they're right.", "quantities": [{"quantity": "barrier for hopping along the step's foot, in eV", "methods_and_checks": ["Plane-wave PAW in the DFT code. Sites and paths were searched on a learned potential that was corrected to each member's first method, and were converged in every semilocal one, while any hybrid's values are single points. The steps lie only four to six rows apart, and wider terraces weren't tried. That, the slab's thinness and its k-mesh can each move a small value by a large part of itself. A barrier for hopping is the highest saddle on the lowest route that was found from the adatom's lowest site to a copy of it, less that site's energy. Against 5 measured barriers along steps, r²SCAN+rVV10's median error is 35% (0.27 eV), and against 10 measured Ehrlich–Schwoebel barriers it is 0.15 eV (120% of their mean size), with 0.68 eV the worst. PBEsol's are 39% and 136%, and RPBE's 30% and 98%. Always guessing the median measured value would err by 18% and 0.05 eV (44%), so both miss our marks. It was noticed afterwards that one measured descent probably counts from a trap at the step's brink. Counted so, r²SCAN+rVV10's median error falls to 0.10 eV (85%), which still misses. Real steps have kinks, at which descent can be easier."], "members": [{"member": "a B step (with a triangular microfacet) of Mg(0001)", "r²SCAN+rVV10": 0.2, "PBEsol": 0.197, "RPBE": 0.155}, {"member": "an A step (with a square microfacet) of Mg(0001)", "r²SCAN+rVV10": 0.382, "PBEsol": 0.341, "RPBE": 0.279}], "agreement": {"margin": 0.02, "all methods": {"on_each_member's_sign": {"agree": 2, "disagree": 0}, "on_each_pair's_order": {"agree": 1, "disagree": 0}}, "PBEsol against r²SCAN+rVV10": {"on_each_member's_sign": {"agree": 2, "disagree": 0}, "on_each_pair's_order": {"agree": 1, "disagree": 0}, "mean_difference": -0.022, "mean_absolute_difference_as_percent_of_the_mean_size": 7.6, "mean_absolute_difference_in_changes_between_members_as_percent_of_their_mean_size": 20.9}, "RPBE against r²SCAN+rVV10": {"on_each_member's_sign": {"agree": 2, "disagree": 0}, "on_each_pair's_order": {"agree": 1, "disagree": 0}, "mean_difference": -0.074, "mean_absolute_difference_as_percent_of_the_mean_size": 25.4, "mean_absolute_difference_in_changes_between_members_as_percent_of_their_mean_size": 31.9}}}, {"quantity": "adsorption energy at the step's foot, in eV", "methods_and_checks": ["Plane-wave PAW in the DFT code. Sites and paths were searched on a learned potential that was corrected to each member's first method, and were converged in every semilocal one, while any hybrid's values are single points. The steps lie only four to six rows apart, and wider terraces weren't tried. That, the slab's thinness and its k-mesh can each move a small value by a large part of itself. An adsorption energy is from the clean slab and the free atom, and is negative where the atom binds. Against 26 measured adsorption energies of metal atoms, nearly all on metals, r²SCAN+rVV10's median error is 26% (0.53 eV; always guessing the measured median gives 15%), and it binds too strongly in 21. That misses our mark of 10%."], "members": [{"member": "a B step (with a triangular microfacet) of Mg(0001)", "r²SCAN+rVV10": -2.816, "PBEsol": -2.882, "RPBE": -2.202}, {"member": "an A step (with a square microfacet) of Mg(0001)", "r²SCAN+rVV10": -2.932, "PBEsol": -2.972, "RPBE": -2.278}], "agreement": {"margin": 0.02, "all methods": {"on_each_member's_sign": {"agree": 2, "disagree": 0}, "on_each_pair's_order": {"agree": 1, "disagree": 0}}, "PBEsol against r²SCAN+rVV10": {"on_each_member's_sign": {"agree": 2, "disagree": 0}, "on_each_pair's_order": {"agree": 1, "disagree": 0}, "mean_difference": -0.053, "mean_absolute_difference_as_percent_of_the_mean_size": 1.8, "mean_absolute_difference_in_changes_between_members_as_percent_of_their_mean_size": 22.4}, "RPBE against r²SCAN+rVV10": {"on_each_member's_sign": {"agree": 2, "disagree": 0}, "on_each_pair's_order": {"agree": 1, "disagree": 0}, "mean_difference": 0.634, "mean_absolute_difference_as_percent_of_the_mean_size": 22.1, "mean_absolute_difference_in_changes_between_members_as_percent_of_their_mean_size": 34.5}}}]}